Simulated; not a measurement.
{"fragment": "SiBr3CH3", "formula": "SiCH3Br3", "face": "Mo(110)", "about": "Part of a network of reactions for the thermal atomic layer deposition of Mo on itself. The slab was cut from the crystal at rev-vdW-DF2's lattice (a = 3.149 Å), and is 6.7 Å thick, with its lowest 50% of atoms held. In rev-vdW-DF2's tests of this slab with Cl, CO and an adatom, a finer k-mesh than the energies' moved an energy of adsorption by up to 0.03 eV (1.5%), a wider cell (where the site was the same) by 0.02 eV (0.8%), and more held layers by 0.02 eV (0.9%), where the percentages are of those energies' mean size. ", "method": "Plane-wave PAW DFT. rev-vdW-DF2 made the structures and vibrations, from starts that learned potentials proposed, and r²SCAN+rVV10, optB88-vdW and RPBE are single points on those structures. optB88-vdW is close kin to rev-vdW-DF2, so their agreement shows little, and RPBE has no dispersion, so it binds large fragments too weakly. A star marks what is adsorbed. Each fragment is alone in its cell on a clean face, where a film that grows is crowded and rough. Energies are electronic, with no zero-point energy unless they say so. The slab is Mo64, with its lowest 32 atoms held, in a cell of 1.12 nm² by 25 Å, with a dipole correction. Its k-mesh is 2×2 shifted for structures and 3×3 for energies, which are extrapolated from a Gaussian smearing of 0.2 eV. Each energy had a search for lower electronic states. rev-vdW-DF2's also tested for a magnet, and the other methods have spin only where it found one. Free molecules and solids were relaxed in rev-vdW-DF2 too, in cells and meshes of their own, and each method has one cutoff for them and the slab. Atoms count as bonded within 1.22 times the sum of their covalent radii plus 0.1 Å, and hollows of different stacking aren't told apart. Wavenumbers are with the slab held still, so by the reduced mass the stretch of a bond to one of its atoms is too low, by up to about half where that atom is much the lighter.", "search": "The learned potential PET-MAD relaxed 112 starts, which were made by bringing the free molecule down onto the face, so a form that lies behind a barrier isn't among them. It then tried 96 changes to the lowest. Another learned potential relaxed 144 more starts. DFT relaxed 5 of the proposed structures.", "known_errors": ["Against 9 binding energies of H, O and small molecules on Ru, Rh and Ir, derived from measurements, the mean absolute error was 0.33 eV (29% of the mean size) in rev-vdW-DF2, 0.49 (43%) in r²SCAN+rVV10, 0.33 (29%) in optB88-vdW and 0.29 (25%) in RPBE. In rev-vdW-DF2, all of them were too strong. RPBE's error is mostly that of NH₃ and two alkanes, which it binds too weakly or not at all. In rev-vdW-DF2, 7 differences between them of over 0.2 eV (0.61 on average) were 25% off, and 100% had the right sign. So rev-vdW-DF2 missed our pass mark (0.2 eV and 25%, with differences under 50% off and 85% right in sign). Trends between faces are barely tested. No measured case had a halogen, a precursor or a large ligand, or was on Mo or a compound.", "A random 75 early fragments were searched again, about three times as hard and from another seed. In rev-vdW-DF2 that found a state over 0.1 eV lower (3% of a mean formation energy) in 6 of them, by at most 0.8 eV. The larger ones among them had had about 50 to 65 starts on PET-MAD, where later ones have 112."], "first_starts_that_became_something_else_on_PET-MAD": {"SiCH3* + 3 Br*": 10, "SiBrCH3* + 2 Br*": 1}, "adsorption_energy_eV": {"reaction": "SiBr3CH3(g) → SiBr3CH3*", "rev-vdW-DF2": -1.03, "r²SCAN+rVV10": -1.11, "optB88-vdW": -1.06, "RPBE": 0.31, "range": "1.42 eV, 162% of their mean size (0.08 eV without RPBE)", "signs": "differ, but only by RPBE's"}, "formation_energy_eV": {"reaction": "CH4(g) + SiH4(g) + 3 HBr(g) → SiBr3CH3* + 4 H2(g)", "rev-vdW-DF2": -3.27, "r²SCAN+rVV10": -3.46, "optB88-vdW": -3.38, "RPBE": -1.55, "range": "1.91 eV, 66% of their mean size (0.19 eV without RPBE)", "signs": "agree"}, "desorption": {"about": "Whole, by detailed balance with an ideal gas, assuming that every collision sticks with no barrier, on 15 sites a nm². It may react sooner. The adsorbate's atoms vibrate harmonically on a rigid slab, with imaginary modes and those under 50 cm⁻¹ raised to that, which understates the entropy of what is loosely bound.", "°C": [200, 300, 400], "rev-vdW-DF2_zero_point_change_on_adsorbing_eV": -0.01, "free_energy_of_adsorption_at_10_Pa_eV": {"rev-vdW-DF2": [0.24, 0.49, 0.73], "r²SCAN+rVV10": [0.15, 0.4, 0.65], "optB88-vdW": [0.2, 0.45, 0.7]}, "log10_rate_constant_per_s": {"rev-vdW-DF2": [6.2, 7.9, 9.1], "r²SCAN+rVV10": [5.3, 7.2, 8.5], "optB88-vdW": [5.8, 7.6, 8.8], "range": [0.9, 0.7, 0.6]}, "unbound_at_this_structure_or_too_weakly_bound_for_a_rate_in": ["RPBE"]}, "in_rev-vdW-DF2": {"bonded": "Br to 1 Mo (×3)", "bonds_to_the_slab_Å": {"Br6–Mo(s)": [2.77], "Br7–Mo(s)": [2.8], "Br8–Mo(s)": [2.77]}, "own_bonds_Å": {"C1–H2": 1.1, "C1–H3": 1.1, "C1–H4": 1.1, "C1–Si5": 1.87, "Si5–Br6": 2.29, "Si5–Br7": 2.29, "Si5–Br8": 2.29}, "bader_charge_e": -0.21, "bader_charges_e": {"C1": -0.73, "H2": 0.04, "H3": 0.04, "H4": 0.04, "Si5": 2.29, "Br6": -0.63, "Br7": -0.63, "Br8": -0.63}, "work_function_eV": {"clean": 4.84, "with_it": 3.42}, "d_band_centre_of_the_bonded_atoms_when_clean_eV": -0.21, "largest_move_of_a_slab_atom_Å": 0.07, "wavenumbers_cm-1": "25 26 37 66 71 74 91 98 116 132 136 145 207 361 370 695 747 754 1225 1392 1394 2946 3035 3037", "poses_and_their_eV_above_it_on_the_structures_mesh": [["Br to 1 Mo (×3)", 0.0], ["Br to 1 Mo; Br to 2 Mo", 0.01], ["Br to 1 Mo (×2)", 0.05], ["Br to 2 Mo; Br to 1 Mo", 0.07]], "structure_Å": "C1 0.00 0.00 5.54; H2 0.94 0.43 5.91; H3 -0.10 -1.03 5.90; H4 -0.84 0.60 5.91; Si5 0.01 0.00 3.67; Br6 -1.91 -0.89 2.81; Br7 1.73 -1.21 2.76; Br8 0.21 2.11 2.81; Mo(s) -1.56 -0.84 0.06; Mo(s) 1.19 -0.83 0.04; Mo(s) 0.29 1.77 0.06"}, "run_times": ["a search for a fragment's poses with the learned potential PET-MAD (72 atoms): 412 s on 16 vCPUs (Intel Xeon).", "relaxations with a learned potential, and not DFT (72 atoms): 21 s on one shared H100.", "rev-vdW-DF2 relaxation of a slab, 6 runs (64 to 72 atoms): 29 to 182 s each on 16 vCPUs (AMD EPYC).", "rev-vdW-DF2 single point on a slab, with a search for lower electronic states, 4 runs (64 to 72 atoms): 20 to 421 s each on 16 vCPUs (AMD EPYC, Intel Xeon).", "r²SCAN+rVV10 single point on a slab, with a search for lower electronic states, 2 runs (64 to 72 atoms): 152 to 166 s each on 16 vCPUs (AMD EPYC).", "optB88-vdW single point on a slab, with a search for lower electronic states, 2 runs (64 to 72 atoms): 41 to 50 s each on 16 vCPUs (AMD EPYC).", "RPBE single point on a slab, with a search for lower electronic states, 2 runs (64 to 72 atoms): 45 to 55 s each on 16 vCPUs (AMD EPYC).", "rev-vdW-DF2 force constants of an adsorbate by finite differences in the DFT code, 2 runs (72 atoms): 348 to 846 s each on 16 vCPUs (AMD EPYC, Intel Xeon)."]}